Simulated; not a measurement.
{"formula": "Sr2ScPd4Ge3", "space_group": "P-4m2", "property": "relaxed structure and formation energy", "method": {"name": "r²SCAN", "program": "dft", "known_error": "On alloys and other crystals with few anions or none in our tests, it missed measured formation enthalpies by 0.05 eV per atom and volumes by 1.5% on average. Its competing phases and elements may have used any of our builds. Put on one zero, their energies agreed within 0.13 meV per atom in nine of ten, but about one magnetic run in fifty ended in another state."}, "notes": ["A learned potential took the relaxation's first steps, and DFT finished it. No distortion of lower symmetry was looked for, except any that an order of spins or orbitals brings, so the crystal may be unstable against one.", "The hull is built from a list of measured and predicted phases of these elements, in the same method. Most of those were relaxed by a learned potential and then loosely by DFT, which in a few left the potential's cell as it was.", "In our tests the cohesive energies of 22 transition metals missed by 0.4 eV per atom on average, and a compound carries its elements' errors in proportion.", "The states at the Fermi level are averaged over about 0.1 eV.", "A label such as Pd1 counts that element's sites, in the structure's order.", "Our list of phases has no other structure of this formula, so none was compared."], "structure": {"cell": {"a": 4.317, "c": 10.89}, "sites": [["Sr", "2g", 0, 0.5, 0.2634], ["Sc", "1a", 0, 0, 0], ["Pd", "1c", 0.5, 0.5, 0.5], ["Pd", "1d", 0, 0, 0.5], ["Pd", "2g", 0, 0.5, 0.8536], ["Ge", "1b", 0.5, 0.5, 0], ["Ge", "2g", 0, 0.5, 0.6218]], "relaxed_in": "r²SCAN", "before_relaxation": {"source": "a calculated one from the Alexandria database", "space_group": "P-4m2", "cell": {"a": 4.348, "c": 10.967}, "sites": [["Sr", "2g", 0, 0.5, 0.2634], ["Sc", "1a", 0, 0, 0], ["Pd", "1c", 0.5, 0.5, 0.5], ["Pd", "1d", 0, 0, 0.5], ["Pd", "2g", 0, 0.5, 0.8539], ["Ge", "1b", 0.5, 0.5, 0], ["Ge", "2g", 0, 0.5, 0.6222]]}}, "values": {"formation_energy_eV_per_atom": -0.78, "energy_above_hull_meV_per_atom": 55, "cohesive_energy_eV_per_atom": 4.35, "band_gap_eV": 0.0, "states_at_fermi_level_per_eV_per_atom": 0.44, "unenhanced_sommerfeld_coefficient_mJ_per_K2_per_mol_of_atoms": 1.04, "density_g_per_cm3": 7.07, "volume_Å3_per_atom": 20.3, "magnetic_order": "none", "dimensions_of_bonding": 3, "is_polar": false, "nearest_neighbours_Å": {"Pd–Ge": 2.52, "Sc–Pd": 2.68, "Sr–Ge": 3.3}, "neighbours": {"Sr": "6 Ge (4 at 3.30 and 2 at 3.59 Å), 8 Pd (4 at 3.31 and 4 at 3.36 Å) and 2 Sc at 3.59 Å [1 more Ge at 3.90 Å]", "Sc": "4 Pd at 2.68 Å, 4 Ge at 3.05 Å and 4 Sr at 3.59 Å [distorted cuboctahedron]", "Pd1 and Pd2": "4 Ge at 2.53 Å, 4 Pd at 3.05 Å and 4 Sr at 3.36 Å", "Pd3": "3 Ge (1 at 2.52 and 2 at 2.68 Å), 2 Sc at 2.68 Å and 4 Sr at 3.31 Å", "Ge1": "4 Pd at 2.68 Å, 4 Sc at 3.05 Å and 4 Sr at 3.59 Å [distorted cuboctahedron]", "Ge2": "5 Pd (1 at 2.52 and 4 at 2.53 Å) and 4 Sr at 3.30 Å [1 more Sr at 3.90 Å]"}, "lowest_mixture_of_other_formulas": [{"formula": "Sr5Pd6Ge6", "space_group": "Im-3m", "share_of_atoms": 0.68, "formation_energy_eV_per_atom": -0.785, "structure_is_by_analogy": true}, {"formula": "ScPdGe", "space_group": "P-62m", "share_of_atoms": 0.18, "formation_energy_eV_per_atom": -0.973, "structure_is_from": "the Materials Project"}, {"formula": "Sc2Pd5", "space_group": "Pnma", "share_of_atoms": 0.14, "formation_energy_eV_per_atom": -0.899, "structure_is_by_analogy": true}], "energy_above_that_mixture_meV_per_atom": 55}, "notes_on_the_results": {"notes": ["The formation energy is relative to fcc Sr (ferromagnetic in r²SCAN, unlike the real metal; the moments lower that metal by about 8 meV per Sr atom), hcp Sc (ferromagnetic in r²SCAN, unlike the real metal; the moments lower that metal by about 40 meV per Sc atom), fcc Pd (ferromagnetic in r²SCAN, unlike the real metal; the moments lower that metal by about 10 meV per Pd atom) and diamond Ge.", "No lower state came from starting with parallel spins."]}, "run_times": {"relaxation_and_ground_state": ["The learned potential PET-MAD, first guess at the structure, which DFT may not use (10 atoms): 15 s on 4 vCPUs (AMD EPYC).", "r²SCAN single point, 5 runs (10 atoms): from 16 s (192 k-points, light settings) to 30 s (432 k-points) on 4 vCPUs (AMD EPYC), summing to 2.1 min.", "r²SCAN relaxation (10 atoms, 196 k-points, 5 steps): 14 s on 16 vCPUs (AMD EPYC).", "r²SCAN single point with band energies (10 atoms, 256 k-points, bands at 121 k-points): 16 s on 16 vCPUs (AMD EPYC).", "Together these used 17 vCPU-minutes."]}}